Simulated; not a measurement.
{"formula": "Ti6NbZn", "space_group": "P4/mmm", "property": "Bader charges", "method": {"name": "r²SCAN, with Bader's analysis of the density", "program": "our DFT code", "known_error": "In our tests on over 100 crystals, our DFT code's and VASP's mean charges of an element differed by 0.01 e in the median, and by about 0.3 e at most, in perchlorates, where our DFT code's match a calculation with all the electrons."}, "notes": ["Sites are numbered by element in the order of the structure's list, and are given only where an element's atoms differ by 0.05 e or more.", "A Bader charge is not an oxidation state: in a salt it's usually smaller, and in an alloy it also counts how the atoms share the space.", "Our own script averages the atoms' charges, and gives any maximum of the density on a bond between two like atoms of a non-metal or metalloid to those atoms.", "Electrons between the atoms, as in an electride, count as an atom's unless the density has a maximum there.", "The remaining notes are on the crystal's structure and ground state.", "r²SCAN can give a metal moments that are too large, or that the real one lacks, and can choose the wrong order."], "values": {"mean_charges_e": {"Ti": 0.54, "Nb": -1.69, "Zn": -1.57}, "charges_of_unlike_sites_e": {"Ti1": 0.69, "Ti2": 0.28, "Ti3": 0.57}, "mean_basin_volumes_Å3": {"Ti": 14.4, "Nb": 27.0, "Zn": 22.1}}, "structure": {"cell": {"a": 4.043, "c": 8.297}, "sites": [["Ti", "1a", 0, 0, 0], ["Ti", "1b", 0, 0, 0.5], ["Ti", "4i", 0, 0.5, 0.254], ["Nb", "1c", 0.5, 0.5, 0], ["Zn", "1d", 0.5, 0.5, 0.5]], "relaxed_in": "r²SCAN", "starting_structure": "a calculated one from the Alexandria database"}, "ground_state": {"method": "r²SCAN", "program": "our DFT code", "energy_above_hull_meV_per_atom": 69, "magnetic_order": "antiferromagnetic"}, "run_times": {"this_property": ["Our DFT code, r²SCAN single point with Bader charges (16 atoms, 360 k-points, spin-polarised): 80 s on 16 vCPUs (Intel Xeon)."]}}